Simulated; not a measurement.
{"title": "HF breaking the Si–Si back bond of (*Si)₂(*SiH)Si(OH), with H₂O as the proton's relay, on Si(100)-(2×1), with one OH and one H on each dimer, and every OH on the same side of the row", "sort": "cleavage of a back bond", "process": "chemical etching, by neutral molecules or atoms in a vacuum, with no ions, light or solvent", "equation": "(*Si)₂(*SiH)Si(OH) + HF(g) + H₂O(g) → (*Si)(*SiH)SiF(OH) + *SiH + H₂O(g)", "notation": "A star marks an atom that is bound to the rest of the solid, a dot a dangling bond, and (g) one molecule or atom in the gas.", "surface": "Si(100)-(2×1), with one OH and one H on each dimer, and every OH on the same side of the row.", "molecules": ["HF, hydrogen fluoride", "H₂O, water"], "series": [{"series": "A molecule breaks one of a surface atom's bonds (the proton's relay: H₂O; the surface: Si(100)-(2×1), with one OH and one H on each dimer, and every OH on the same side of the row; the site: 1; the bond: to *Si (a back bond); the atom's end groups: (OH); the atom's bonds to the solid: 3)", "what_changes": "the etchant", "here": "HF"}, {"series": "A molecule breaks one of a surface atom's bonds (the etchant: HF; the surface: Si(100)-(2×1), with one OH and one H on each dimer, and every OH on the same side of the row; the site: 1; the bond: to *Si (a back bond); the atom's end groups: (OH); the atom's bonds to the solid: 3)", "what_changes": "the proton's relay", "here": "H₂O"}, {"series": "A molecule breaks one of a surface atom's bonds (the etchant: HF; the proton's relay: H₂O; the surface: Si(100)-(2×1), with one OH and one H on each dimer, and every OH on the same side of the row; the site: 1; the atom's end groups: (OH); the atom's bonds to the solid: 3; the kind of bond: one to the solid)", "what_changes": "the bond", "here": "to *Si (a back bond)"}, {"series": "A molecule breaks one of a surface atom's bonds (the etchant: HF; the proton's relay: H₂O; the atom's end groups: (OH); the atom's bonds to the solid: 3; the kind of bond: one to the solid)", "what_changes": "the surface and its site, and where an atom has unlike bonds the one that breaks", "here": "Si(100)-(2×1), with one OH and one H on each dimer, and every OH on the same side of the row; site 1; (*Si)₂(*SiH)Si(OH); bond to *Si (a back bond)"}], "method": {"slab": "The slab was cut from the bulk crystal, with 7 atomic layers and an H-capped back. The lowest 2 layers and their H are held. The best arrangements from annealing with the learned potential PET-MAD-S were at most 0.01 eV lower in DFT. For this record DFT relaxed all but the 32 held atoms of the slab's 84 (Si₅₆H₂₄O₄), in a periodic cell of 10.87 by 10.87 Å at 90° (1.18 nm²) that is 27.5 Å high.", "dft": "Plane-wave PAW DFT, with a cutoff of 570 eV (around which the plane waves fade out), a 2×2 mesh of k-points shifted from Γ by 0.5 and 0.5 of a step, Gaussian smearing of 0.01 eV and a dipole correction. Each gas is one molecule in a box, at the same cutoff. Structures were converged on r²SCAN+rVV10's own forces, to 0.03 eV/Å unless a doubt says otherwise, by our optimiser, in which a learned potential only chooses the next point. Each energy is then a single point with a search for lower electronic states, magnetic ones included. The values in HSE06-D3(BJ), rev-vdW-DF2, RPBE and ωB97M-V are such single points on r²SCAN+rVV10's structures, and not those methods' own minima or saddles. RPBE has no dispersion term, so can put a state that dispersion binds, as it does a large adsorbed molecule, far too high.", "search": "Paths were searched with the potential PET-MAD (PET-MAD-S 1.6, learned from r²SCAN without spin), with D3(BJ) added. From 2 choices of reacting atoms it relaxed 168 poses with the bonds half made, tried to climb from 23 of them to saddles, and drove the bonds from 16 other starts, and found 5 paths, repeats included. 3 of the lowest paths were then tried in DFT. Each saddle has a negative curvature in DFT, and was followed down on both sides. A lower path, or another reaction altogether, may exist. Any barrier between the gas and the path's start wasn't searched for in DFT. Beside those counts, a second search from 30 new starts, with another learned potential, offered DFT no further path. The lowest product was also sought by a second search, from new starts. Adsorbed forms were then sought again, by 236 relaxations on PET-MAD, this time also keeping those in which a proton passes to a base. DFT relaxed none of the new forms. ", "zero_point_terms": "They are harmonic, from the vibrations of 17 atoms at and around the reacting bonds, with all the others held.", "warnings": "The optimiser's points go through the program's interface for dynamics, which can warn of a trajectory's energy whenever the search jumps to an unrelated structure. A real change of electronic state at a given structure shows against its single point, and is then listed as a doubt."}, "known_errors": ["Where 17 saddles from the same search were set against experiments, mostly for small molecules on silicon and metals, r²SCAN+rVV10's energy from the gas was off by 0.38 eV on average (70% of their mean size), and too low in 16. Against seven measured activation energies of eliminations from silanes, halodisilanes and germanes in the gas, r²SCAN+rVV10 with zero-point terms was off by 0.18 eV on average (8%), and missed our mark on the changes between like reactions (0.28 eV off, or about 100% of their mean size). On those molecules ωB97M-V (7%) and CCSD(T) (5%) met our marks. The highest step of one atom's removal didn't predict the measured activation energies of eight whole etches of Si and SiO₂, and missed our mark. Three of those, all by halogens or their atoms, had a stage for which no path to a stable product was found, and the other five were off by 0.8 eV on average (about 80%).", "In a random 44 steps with a whole barrier, a harder search from another seed moved that by a mean 0.04 eV (3%), and lowered no highest saddle by over 0.05 eV, but in two it found only a barrier 0.3 or 0.5 eV (5 or 48%) higher. Of eight with a partial or stray path, it lowered one by 1.05 eV (75% of those barriers' mean). Of 11 with no barrier, it gave a saddle in one. ", "Energies are electronic ones, extrapolated to no smearing, with no zero-point, thermal or entropy terms and no spin–orbit coupling. They hold for this slab and coverage, and the slab's size wasn't varied for this case.", "A lower adsorbed form may still lie nearby. "], "reacting_bonds": {"mechanism_searched": "The reacting Si atom gains F, and the Si atom from which it parts gains H. The proton goes by way of H₂O, which takes it and gives up one of its own.", "site_and_mechanism": "by a relay", "bonds_to_form": ["Si49–F85", "O87–H86", "Si41–H88"], "bonds_to_break": ["F85–H86", "O87–H88", "Si49–Si41"]}, "outcome": "Two saddles were found on the path. On the way other bonds change, and later change back (in intermediate 1, O75–H89 formed, and O87–H89 parted). A proton is held on the way by the surface's own O, so the surface helps this path as a base or a relay would. ", "values": [{"quantity": "barrier", "definition": "The energy of saddle 2 less that of the adsorbed complex. It's the path's largest rise from a minimum to a later saddle. The path itself starts 0.27 eV above the latter, and no barrier between those two was calculated.", "eV": {"r²SCAN+rVV10": 1.46, "HSE06-D3(BJ)": 1.61, "rev-vdW-DF2": 1.48, "RPBE": 1.75, "ωB97M-V": 1.49}, "agreement": "The slab's 4 methods with dispersion span 0.15 eV, or 10% of r²SCAN+rVV10's value.", "zero_point_term_to_add_eV": {"r²SCAN+rVV10": -0.13}}, {"quantity": "saddle's energy from the gas", "definition": "The energy of saddle 2 less that of the reactants apart. It's negative where the saddle lies below the gas's level.", "eV": {"r²SCAN+rVV10": -0.02, "HSE06-D3(BJ)": 0.24, "rev-vdW-DF2": 0.09, "RPBE": 1.08, "ωB97M-V": 0.18}, "agreement": "The slab's 4 methods with dispersion lie on both sides of zero, and span 0.26 eV.", "zero_point_term_to_add_eV": {"r²SCAN+rVV10": 0.07}}, {"quantity": "reverse barrier", "definition": "The energy of saddle 2 less that of the path's end. It's the largest such rise on the way back from the path's end.", "eV": {"r²SCAN+rVV10": 1.36, "HSE06-D3(BJ)": 1.34, "rev-vdW-DF2": 1.28, "RPBE": 1.35, "ωB97M-V": 1.62}, "agreement": "The slab's 4 methods with dispersion span 0.34 eV, or 25% of r²SCAN+rVV10's value.", "zero_point_term_to_add_eV": {"r²SCAN+rVV10": -0.04}}, {"quantity": "adsorption energy", "definition": "The energy of the adsorbed complex less that of the reactants apart. It's negative where the gas binds, before it reacts. Only places near the reacting sites were searched.", "eV": {"r²SCAN+rVV10": -1.48, "HSE06-D3(BJ)": -1.37, "rev-vdW-DF2": -1.39, "RPBE": -0.67, "ωB97M-V": -1.31}, "agreement": "The slab's 4 methods with dispersion agree on the sign, and span 0.17 eV, or 11% of r²SCAN+rVV10's value. RPBE, without dispersion, has the same sign as r²SCAN+rVV10.", "zero_point_term_to_add_eV": {"r²SCAN+rVV10": 0.2}}, {"quantity": "reaction energy", "definition": "The energy of the products apart less that of the reactants apart. It's negative where the step releases energy. The surface after was relaxed from this path's end, and may not be in its lowest form.", "eV": {"r²SCAN+rVV10": -0.9, "HSE06-D3(BJ)": -0.67, "rev-vdW-DF2": -0.77, "RPBE": -0.3, "ωB97M-V": -0.93}, "agreement": "The slab's 4 methods with dispersion agree on the sign, and span 0.26 eV, or 29% of r²SCAN+rVV10's value. RPBE, without dispersion, has the same sign as r²SCAN+rVV10.", "zero_point_term_to_add_eV": {"r²SCAN+rVV10": 0.02}}, {"quantity": "reaction energy to the lowest product found", "definition": "The same equation's energy, to the lowest product of a separate search over sites and conformers, which a learned potential proposed and DFT relaxed. No path to that product is given. This case's series take this value. Its route or site: by a relay. In it Si41 is bonded to H88, Si37, Si34 and Si50; Si49 is bonded to F85, O73, Si52 and Si48; F85 is bonded to Si49; H88 is bonded to Si41.", "eV": {"r²SCAN+rVV10": -0.99, "HSE06-D3(BJ)": -0.75, "rev-vdW-DF2": -0.86, "RPBE": -0.37, "ωB97M-V": -1.01}, "agreement": "The slab's 4 methods with dispersion agree on the sign, and span 0.26 eV, or 26% of r²SCAN+rVV10's value. RPBE, without dispersion, has the same sign as r²SCAN+rVV10."}, {"quantity": "reaction energy before anything leaves", "definition": "The energy of the path's end less that of the reactants apart.", "eV": {"r²SCAN+rVV10": -1.38, "HSE06-D3(BJ)": -1.1, "rev-vdW-DF2": -1.19, "RPBE": -0.27, "ωB97M-V": -1.44}, "agreement": "The slab's 4 methods with dispersion agree on the sign, and span 0.34 eV, or 25% of r²SCAN+rVV10's value. RPBE, without dispersion, has the same sign as r²SCAN+rVV10.", "zero_point_term_to_add_eV": {"r²SCAN+rVV10": 0.12}}, {"quantity": "desorption energy of what leaves", "definition": "The energy of the products apart less that of the path's end. It includes the surface's relaxation afterwards, and no barrier to it was searched for.", "eV": {"r²SCAN+rVV10": 0.48, "HSE06-D3(BJ)": 0.43, "rev-vdW-DF2": 0.42, "RPBE": -0.03, "ωB97M-V": 0.5}, "agreement": "The slab's 4 methods with dispersion agree on the sign, and span 0.08 eV, or 17% of r²SCAN+rVV10's value.", "zero_point_term_to_add_eV": {"r²SCAN+rVV10": -0.1}}], "rate_constants": {"about": "log₁₀ of rates in s⁻¹ over one saddle at one site, by harmonic transition-state theory. Each takes its method's energies, and r²SCAN+rVV10's quantum vibrations of the atoms that the zero-point terms cover, with those under 50 cm⁻¹ raised to that. The spread is that of the methods with dispersion. It isn't the whole error, since tunnelling, other paths, anharmonic motion and the other atoms' entropy are left out. None is given where a barrier is too low for the theory, or from a molecule that the method binds by under 3kT. They haven't been checked against measurements, and aren't rates of growth or etching.", "tables": [{"of": "From the adsorbed complex over saddle 2. The molecule can desorb instead, so this doesn't rank gases by how readily they react.", "rates": [{"celsius": 25, "log10_per_second": {"r²SCAN+rVV10": -10.3, "HSE06-D3(BJ)": -12.9, "rev-vdW-DF2": -10.7, "RPBE": -15.2, "ωB97M-V": -10.8}, "spread_in_decades": 2.6}, {"celsius": 250, "log10_per_second": {"r²SCAN+rVV10": -0.5, "HSE06-D3(BJ)": -2.0, "rev-vdW-DF2": -0.7, "RPBE": -3.3, "ωB97M-V": -0.8}, "spread_in_decades": 1.5}, {"celsius": 600, "log10_per_second": {"r²SCAN+rVV10": 4.8, "HSE06-D3(BJ)": 3.9, "rev-vdW-DF2": 4.6, "RPBE": 3.1, "ωB97M-V": 4.6}, "spread_in_decades": 0.9}]}, {"of": "Backwards from the path's end over saddle 2. The molecule can desorb instead, so this doesn't rank gases by how readily they react.", "rates": [{"celsius": 25, "log10_per_second": {"r²SCAN+rVV10": -10.2, "HSE06-D3(BJ)": -9.8, "rev-vdW-DF2": -8.8, "RPBE": null, "ωB97M-V": -14.5}, "spread_in_decades": 5.7}, {"celsius": 250, "log10_per_second": {"r²SCAN+rVV10": -0.7, "HSE06-D3(BJ)": -0.5, "rev-vdW-DF2": 0.1, "RPBE": null, "ωB97M-V": -3.2}, "spread_in_decades": 3.3}, {"celsius": 600, "log10_per_second": {"r²SCAN+rVV10": 4.3, "HSE06-D3(BJ)": 4.4, "rev-vdW-DF2": 4.7, "RPBE": null, "ωB97M-V": 2.8}, "spread_in_decades": 1.9}]}]}, "notes": ["HSE06-D3(BJ)'s values are less sure, since the program warned of saddle 2 (dispersion reference change)."], "states": {"about": "All of these are r²SCAN+rVV10's, unless a key names another method. An atom's number is its place in the cell, and a bonded neighbour is any atom within about 1.3 times the sum of the covalent radii, which at a saddle can be a mere contact. Energies count from the surface before the step, with any arriving gas far away. An imaginary wavenumber is from DFT's curvature along a direction that the optimiser's model gave, so its size is a lower limit. Stiff vibrations are the harmonic ones above 1300 cm⁻¹, of the atoms around the reacting bonds alone. Bader's charges are left out where their basins were doubtful, and on a slab with covalent bonds between like atoms, where their signs can mislead. Löwdin's are on another scale, and are too positive by the electrons that their orbitals miss, as their mean shows. A slab's gap and edges are those of the whole thin slab at its k-points, surface states and underside included, so they aren't the material's own. Those points omit Γ, so they can overstate even the slab's gap, and serve only to compare states. Where a molecule has no bound empty level, its LUMO is a state of its box. The dipole is the whole cell's, and is positive where its positive end is on top.", "in_order": [{"state": "the surface before the step", "is": "a minimum", "lengths_Å": {"Si49–Si41": 2.36}, "stiff_vibrations_per_cm": [2147, 3814, 3815], "bonded_neighbours_Å": {"Si41": "Si37 2.35, Si50 2.35, Si49 2.36, Si34 2.38", "Si49": "O73 1.67, Si48 2.35, Si41 2.36, Si52 2.42"}, "loewdin_charges_e": {"Si41": -0.06, "Si49": 0.62, "mean of all atoms": 0.04}, "gap_eV": {"r²SCAN+rVV10": 1.54, "HSE06-D3(BJ)": 1.99}, "band_edges_from_the_vacuum_eV": {"r²SCAN+rVV10": {"highest_filled": -4.92, "lowest_empty": -3.38}, "HSE06-D3(BJ)": {"highest_filled": -5.22, "lowest_empty": -3.23}}, "dipole_e_Å": 0.22}, {"state": "the first arriving gas", "is": "a molecule of HF", "lengths_Å": {"F85–H86": 0.92}, "stiff_vibrations_per_cm": [4095], "bonded_neighbours_Å": {"F85": "H86 0.92", "H86": "F85 0.92"}, "loewdin_charges_e": {"F85": -0.46, "H86": 0.53, "mean of all atoms": 0.04}, "homo_lumo_gap_eV": {"r²SCAN+rVV10": 9.73, "HSE06-D3(BJ)": 10.74}}, {"state": "the second arriving gas", "is": "a molecule of H₂O", "lengths_Å": {"O87–H88": 0.96}, "stiff_vibrations_per_cm": [1643, 3811, 3912], "bonded_neighbours_Å": {"O87": "H88 0.96, H89 0.96", "H88": "O87 0.96"}, "loewdin_charges_e": {"O87": -0.73, "H88": 0.43, "mean of all atoms": 0.04}, "homo_lumo_gap_eV": {"r²SCAN+rVV10": 7.22, "HSE06-D3(BJ)": 7.97}}, {"state": "the adsorbed complex", "is": "a minimum off the path, the lowest that was found with the gas whole, which may lie at another site", "energy_eV": -1.48, "lengths_Å": {"O87–H86": 3.22, "F85–H86": 0.99, "O87–H88": 0.98, "H86–O73": 1.47, "O87–H74": 1.58}, "stiff_vibrations_per_cm": [1307, 1630, 2159, 2737, 2947, 3455, 3753, 3817], "bonded_neighbours_Å": {"O73": "H74 1.01, Si49 1.67", "H74": "O73 1.01", "F85": "H86 0.99", "H86": "F85 0.99", "O87": "H89 0.96, H88 0.98", "H88": "O87 0.98"}, "loewdin_charges_e": {"O73": -0.72, "H74": 0.4, "F85": -0.48, "H86": 0.45, "O87": -0.68, "H88": 0.41, "mean of all atoms": 0.04}, "gap_eV": {"r²SCAN+rVV10": 1.54, "HSE06-D3(BJ)": 1.98}, "dipole_e_Å": -0.08}, {"state": "the path's start", "is": "a minimum", "energy_eV": -1.21, "lengths_Å": {"Si49–F85": 3.75, "O87–H86": 1.43, "Si41–H88": 4.48, "F85–H86": 1.0, "O87–H88": 0.97, "Si49–Si41": 2.39}}, {"state": "saddle 1", "is": "a saddle", "energy_eV": -0.54, "lengths_Å": {"Si49–F85": 1.73, "O87–H86": 0.99, "Si41–H88": 4.06, "F85–H86": 1.64, "O87–H88": 0.97, "Si49–Si41": 2.53}, "angles_deg": {"H86–F85–Si49": 144, "Si41–Si49–F85": 82, "F85–H86–O87": 169, "H88–O87–H86": 108, "O87–H88–Si41": 68, "Si49–Si41–H88": 87}, "imaginary_wavenumber_per_cm": 55, "stiff_vibrations_per_cm": [1432, 1620, 1756, 2131, 3377, 3465, 3601, 3808], "bonded_neighbours_Å": {"Si41": "Si50 2.36, Si37 2.36, Si34 2.40, Si49 2.53", "Si49": "F85 1.73, O73 1.74, Si48 2.38, Si52 2.49, Si41 2.53", "F85": "Si49 1.73", "H86": "O87 0.99", "O87": "H88 0.97, H86 0.99", "H88": "O87 0.97"}, "loewdin_charges_e": {"Si41": -0.09, "Si49": 0.88, "F85": -0.52, "H86": 0.43, "O87": -0.62, "H88": 0.42, "mean of all atoms": 0.04}, "gap_eV": {"r²SCAN+rVV10": 1.42, "HSE06-D3(BJ)": 1.84}, "dipole_e_Å": 0.41, "other_bonds_since_the_reactants": "O75–H89 formed, and O87–H89 parted"}, {"state": "intermediate 1", "is": "a minimum", "energy_eV": -0.57, "lengths_Å": {"Si49–F85": 1.69, "O87–H86": 0.98, "Si41–H88": 3.98, "F85–H86": 1.69, "O87–H88": 0.97, "Si49–Si41": 2.59}, "other_bonds_since_the_reactants": "O75–H89 formed, and O87–H89 parted"}, {"state": "saddle 2", "is": "a saddle", "energy_eV": -0.02, "lengths_Å": {"Si49–F85": 1.63, "O87–H86": 0.97, "Si41–H88": 1.87, "F85–H86": 1.86, "O87–H88": 1.17, "Si49–Si41": 3.35}, "angles_deg": {"H86–F85–Si49": 141, "Si41–Si49–F85": 76, "F85–H86–O87": 125, "H88–O87–H86": 99, "O87–H88–Si41": 156, "Si49–Si41–H88": 66}, "imaginary_wavenumber_per_cm": 587, "stiff_vibrations_per_cm": [1326, 1518, 1645, 2110, 2713, 3676, 3781, 3811], "bonded_neighbours_Å": {"Si41": "H88 1.87, Si50 2.35, Si37 2.35, Si34 2.36", "Si49": "F85 1.63, O73 1.69, Si52 2.37, Si48 2.40", "F85": "Si49 1.63", "H86": "O87 0.97", "O87": "H86 0.97, H89 1.02, H88 1.17", "H88": "O87 1.17, Si41 1.87"}, "loewdin_charges_e": {"Si41": -0.28, "Si49": 1.05, "F85": -0.49, "H86": 0.45, "O87": -0.54, "H88": 0.26, "mean of all atoms": 0.04}, "gap_eV": {"r²SCAN+rVV10": 1.37, "HSE06-D3(BJ)": 1.78}, "dipole_e_Å": 0.51}, {"state": "the path's end", "is": "a minimum", "energy_eV": -1.38, "lengths_Å": {"Si49–F85": 1.62, "O87–H86": 0.96, "Si41–H88": 1.49, "F85–H86": 1.95, "O87–H88": 3.06, "Si49–Si41": 3.6}, "stiff_vibrations_per_cm": [1670, 2120, 2167, 3657, 3785, 3812, 3821], "bonded_neighbours_Å": {"Si41": "H88 1.49, Si34 2.34, Si37 2.34, Si50 2.35", "Si49": "F85 1.62, O73 1.67, Si52 2.39, Si48 2.41", "F85": "Si49 1.62", "H86": "O87 0.96", "O87": "H86 0.96, H89 0.97", "H88": "Si41 1.49"}, "loewdin_charges_e": {"Si41": 0.14, "Si49": 1.1, "F85": -0.48, "H86": 0.41, "O87": -0.73, "H88": -0.1, "mean of all atoms": 0.04}, "gap_eV": {"r²SCAN+rVV10": 1.67, "HSE06-D3(BJ)": 2.11}, "dipole_e_Å": 0.19}, {"state": "the surface after the step", "is": "a minimum", "lengths_Å": {"Si49–F85": 1.61, "Si41–H88": 1.49, "Si49–Si41": 3.57}, "stiff_vibrations_per_cm": [2126, 2164, 3818, 3819], "bonded_neighbours_Å": {"Si41": "H88 1.49, Si37 2.34, Si34 2.34, Si50 2.35", "Si49": "F85 1.61, O73 1.68, Si52 2.39, Si48 2.41", "F85": "Si49 1.61", "H88": "Si41 1.49"}, "loewdin_charges_e": {"Si41": 0.13, "Si49": 1.12, "F85": -0.47, "H88": -0.09, "mean of all atoms": 0.04}, "gap_eV": {"r²SCAN+rVV10": 1.67, "HSE06-D3(BJ)": 2.12}, "band_edges_from_the_vacuum_eV": {"r²SCAN+rVV10": {"highest_filled": -5.02, "lowest_empty": -3.35}, "HSE06-D3(BJ)": {"highest_filled": -5.32, "lowest_empty": -3.2}}, "dipole_e_Å": 0.16}, {"state": "the leaving gas", "is": "a molecule of H₂O", "lengths_Å": {"O87–H86": 0.96}, "stiff_vibrations_per_cm": [1641, 3811, 3913], "bonded_neighbours_Å": {"H86": "O87 0.96", "O87": "H86 0.96, H89 0.96"}, "loewdin_charges_e": {"H86": 0.43, "O87": -0.73, "mean of all atoms": 0.04}, "homo_lumo_gap_eV": {"r²SCAN+rVV10": 7.22, "HSE06-D3(BJ)": 7.97}}]}, "structures": {"about": "Positions in Å of the reacting groups and the atoms that hold them, with the vacuum along +z. The minima and saddles are r²SCAN+rVV10's. The slab is periodic in its plane, so two bonded atoms may be printed a cell apart.", "the path's start": "Si34 2.73 8.14 12.51; Si37 5.42 5.45 12.28; Si41 4.13 6.71 13.82; Si48 1.45 4.00 13.69; Si49 3.22 4.85 15.01; Si50 5.98 7.68 14.93; Si52 4.96 3.19 14.94; O73 2.81 4.97 16.59; O75 5.64 8.26 16.47; F85 1.54 7.00 17.59; H86 2.22 7.73 17.58; O87 3.21 8.76 17.55; H88 2.92 9.55 17.07; H89 4.08 8.52 17.17", "saddle 1": "Si34 2.75 8.12 12.51; Si37 5.43 5.44 12.28; Si41 4.08 6.61 13.82; Si48 1.43 4.01 13.75; Si49 3.03 4.86 15.30; Si50 5.98 7.63 14.75; Si52 4.93 3.27 15.01; O73 2.58 3.91 16.69; O75 5.74 8.34 16.39; F85 2.53 6.25 16.20; H86 2.97 7.75 16.67; O87 3.41 8.57 17.00; H88 2.95 9.34 16.61; H89 4.68 8.51 16.69", "saddle 2": "Si34 2.77 8.17 12.42; Si37 5.37 5.41 12.31; Si41 4.06 6.72 13.76; Si48 1.43 3.95 13.89; Si49 3.08 4.11 15.62; Si50 5.93 7.69 14.79; Si52 5.10 3.02 15.00; O73 2.47 2.98 16.71; O75 5.42 8.21 16.36; F85 3.21 5.34 16.69; H86 2.73 7.13 16.91; O87 2.92 7.84 16.28; H88 3.15 7.19 15.33; H89 3.88 8.13 16.48", "the path's end": "Si34 2.72 8.21 12.41; Si37 5.43 5.44 12.24; Si41 4.18 6.85 13.63; Si48 1.40 3.92 13.90; Si49 3.03 4.11 15.66; Si50 5.95 7.67 14.94; Si52 5.06 3.04 15.01; O73 2.44 3.06 16.83; O75 5.51 8.21 16.46; F85 3.17 5.46 16.54; H86 2.56 7.31 16.41; O87 2.68 8.24 16.20; H88 3.27 5.90 14.32; H89 3.61 8.40 16.46"}, "run_times": ["search for the step's paths with the learned potential PET-MAD and D3(BJ) (89 atoms): 3,649 s on 16 vCPUs (AMD EPYC).", "starts for a second search with the learned potential PET-MAD and D3(BJ) (89 atoms): 214 s on 8 vCPUs (Intel Xeon).", "searches for saddles and their ends with a learned potential, and not DFT (89 atoms): 250 s on one shared H100.", "r²SCAN+rVV10 relaxation, with the learned potential PET-MAD choosing the steps, 15 runs (84 to 89 atoms): 46 to 144 s each on 16 vCPUs (AMD EPYC, AMD EPYC 9755, Intel Xeon, Intel Xeon 6975P-C, Intel Xeon Platinum 8488C).", "r²SCAN+rVV10 single point, with a search for lower electronic states, 23 runs (84 to 89 atoms): 56 to 210 s each on 16 vCPUs (AMD EPYC, AMD EPYC 9755, Intel Xeon, Intel Xeon 6975P-C, Intel Xeon Platinum 8259CL).", "r²SCAN+rVV10 relaxation of a molecule in the DFT code, with the learned potential PET-MAD choosing the steps, 4 runs (2 to 3 atoms): 11 to 60 s each on 8 vCPUs (AMD EPYC, AMD EPYC 9755).", "r²SCAN+rVV10 single point of a molecule in the DFT code, with a search for lower electronic states, 4 runs (2 to 3 atoms): 12 to 54 s each on 8 vCPUs (AMD EPYC, AMD EPYC 9755).", "r²SCAN+rVV10 search for saddles and their ends in the DFT code, with the learned potential PET-MAD choosing the steps (89 atoms): 564 s on 16 vCPUs (AMD EPYC).", "search for the lowest product with the learned potential PET-MAD and D3(BJ), 2 runs (86 to 89 atoms): 187 to 284 s each on 16 vCPUs (AMD EPYC).", "first guesses at the step's saddles with the learned potential PET-MAD and D3(BJ) (86 atoms): 248 s on 16 vCPUs (AMD EPYC).", "relaxations with a learned potential, and not DFT (86 atoms): 19 s on one shared H100.", "checks of the proposed structures with the learned potential PET-MAD and D3(BJ) (86 atoms): 14 s on 8 vCPUs (AMD EPYC).", "rev-vdW-DF2 single point of a molecule in the DFT code, with a search for lower electronic states, 4 runs (2 to 3 atoms): 9 to 23 s each on 8 vCPUs (AMD EPYC, AMD EPYC 9755).", "RPBE single point of a molecule in the DFT code, with a search for lower electronic states, 4 runs (2 to 3 atoms): 6 to 12 s each on 8 vCPUs (AMD EPYC, AMD EPYC 9755).", "HSE06-D3(BJ) single point of a molecule in the DFT code, with a search for lower electronic states, 4 runs (2 to 3 atoms): 12 to 20 s each on 8 vCPUs (AMD EPYC, AMD EPYC 9755).", "rev-vdW-DF2 single point, with a search for lower electronic states, 2 runs (84 to 86 atoms): 63 to 82 s each on 16 vCPUs (AMD EPYC 9755, Intel Xeon).", "RPBE single point, with a search for lower electronic states, 2 runs (84 to 86 atoms): 55 to 67 s each on 16 vCPUs (AMD EPYC 9755, Intel Xeon).", "HSE06-D3(BJ) single point, with a search for lower electronic states (84 atoms): 15 s on one H200.", "rev-vdW-DF2 single points on 4 structures in the DFT code, with a search for lower electronic states (89 atoms): 152 s on 16 vCPUs (AMD EPYC).", "RPBE single points on 4 structures in the DFT code, with a search for lower electronic states (89 atoms): 198 s on 16 vCPUs (Intel Xeon).", "HSE06-D3(BJ) single points on 4 structures in the DFT code, with a search for lower electronic states (89 atoms): 52 s on one H200.", "r²SCAN+rVV10 force constants by finite differences in the DFT code, 11 runs (84 to 89 atoms): 388 to 2,869 s each on 16 vCPUs (AMD EPYC, AMD EPYC 9755, Intel Xeon, Intel Xeon Platinum 8259CL).", "r²SCAN+rVV10 force constants by finite differences in the DFT code, 4 runs (2 to 3 atoms): 25 to 72 s each on 8 vCPUs (AMD EPYC, AMD EPYC 9755).", "search for adsorbed complexes with the learned potential PET-MAD and D3(BJ), 4 runs (89 atoms): 665 to 965 s each on 16 vCPUs (AMD EPYC, AMD EPYC 9755, Intel Xeon).", "r²SCAN+rVV10 search for a saddle and its ends in the DFT code, with the learned potential PET-MAD choosing the steps, 2 runs (89 atoms): 491 to 894 s each on 16 vCPUs (AMD EPYC 9755, Intel Xeon 6975P-C).", "HSE06-D3(BJ) single point, with a search for lower electronic states (86 atoms): 17 s on one H100.", "ωB97M-V single point, with a search for lower electronic states (86 atoms): 39 s on one H100.", "ωB97M-V single point of a molecule in the DFT code, with a search for lower electronic states, 3 runs (2 to 3 atoms): 30 to 56 s each on 8 vCPUs (AMD EPYC, AMD EPYC 9755).", "ωB97M-V single point, with a search for lower electronic states (84 atoms): 36 s on one H200.", "rev-vdW-DF2 single points on 5 structures in the DFT code, with a search for lower electronic states (89 atoms): 413 s on 16 vCPUs (AMD EPYC 9755).", "RPBE single points on 5 structures in the DFT code, with a search for lower electronic states (89 atoms): 282 s on 16 vCPUs (AMD EPYC 9755).", "HSE06-D3(BJ) single points on 5 structures in the DFT code, with a search for lower electronic states (89 atoms): 77 s on one H100.", "ωB97M-V single points on 5 structures in the DFT code, with a search for lower electronic states (89 atoms): 205 s on one H100."]}